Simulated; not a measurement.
{"formula": "CaBiTi(PO4)3", "space_group": "R3c", "property": "effective masses", "method": {"name": "r²SCAN without spin–orbit coupling or phonons, as the bare bands' conductivity masses, averaged over each edge's carriers at 300 K", "program": "The DFT code and BoltzTraP2 26.3.1", "known_error": "We have no test on bands as narrow as its electrons', whose masses depend strongly on the functional, and whose real carriers often hop as small polarons, while in our tests the holes' masses of nine semiconductors were 13% off HSE06's."}, "notes": ["A carrier's mass is the harmonic mean over directions.", "The distance to the next band is the least at one k-point, among the states within 0.1 eV of the edge.", "A density-of-states mass gives the effective density of states at 300 K, and can lie under the conductivity mass where a band isn't parabolic.", "Spin–orbit coupling on its heavy atoms can change the masses markedly.", "Values are capped at 50 mₑ. A heavier mass is only rough, and the interpolation's noise can make it far too light.", "The remaining notes are on the crystal's structure and ground state.", "The gap in r²SCAN is typically 20 to 30% too narrow, by our tests."], "caution": "The crystal's structure or ground state is in some doubt; see the notes after the results.", "values": {"electron_mass_mₑ": "over 50", "electron_masses_by_direction_mₑ": {"in the ab plane": "over 50", "along c": 44}, "electron_density_of_states_mass_mₑ": 33, "effective_density_of_conduction_states_at_300_K_per_cm3": 4.8e+21, "conduction_bottom_at": "Γ", "distance_to_the_next_conduction_band_eV": 0.0, "hole_mass_mₑ": 2.0, "hole_masses_by_direction_mₑ": {"in the ab plane": 1.7, "along c": 2.6}, "hole_density_of_states_mass_mₑ": 1.9, "effective_density_of_valence_states_at_300_K_per_cm3": 6.5e+19, "valence_top_at": "Γ", "distance_to_the_next_valence_band_eV": 0.54}, "structure": {"cell": {"a": 8.903, "c": 20.926}, "sites": [["Ca", "6a", 0, 0, 0.0086], ["Bi", "6a", 0, 0, 0.1725], ["Ti", "6a", 0, 0, 0.3504], ["P", "18b", 0.0192, 0.35, 0.4172], ["O", "18b", 0.0164, 0.1748, 0.4206], ["O", "18b", 0.0696, 0.4209, 0.3504], ["O", "18b", 0.1543, 0.4938, 0.7612], ["O", "18b", 0.1549, 0.4757, 0.4685]], "relaxed_in": "r²SCAN", "starting_structure": "a calculated one from the Materials Project"}, "ground_state": {"method": "r²SCAN", "program": "dft", "energy_above_hull_meV_per_atom": 93, "magnetic_order": "none"}, "notes_on_the_results": {"notes": ["Electrons, whose edge lies at Γ: 60 mₑ in the ab plane and 43.8 along c, with a harmonic mean of 53. Their density-of-states mass, with all bands and valleys, is 33.0 mₑ. At the edge's own wavevector, the next band lies 0.03 eV higher. Among the states within 0.1 eV of the edge, that vertical distance falls to zero.", "The remaining notes are on the crystal's structure and ground state.", "The crystal's relaxation moved far from the starting structure."]}, "run_times": {"this_property": ["r²SCAN single point with band energies, 5 runs (36 atoms, 3×3×3 k-mesh): from 29 s (bands at 19 k-points) to 5.6 min (bands at 320 k-points) on 16 vCPUs (AMD EPYC), summing to 11 min.", "BoltzTraP2, band interpolation and Boltzmann transport (36 atoms, 8 bands, 216 irreducible k-points): 4 s on 4 vCPUs (AMD EPYC).", "Together these used 3.0 vCPU-hours."]}}